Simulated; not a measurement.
{"formula": "SiC", "space_group": "P6_3mc", "property": "Bader charges", "method": {"name": "r²SCAN, with Bader's analysis of the density", "program": "our DFT code", "known_error": "In our tests on over 100 crystals, our DFT code's and VASP's mean charges of an element differed by 0.01 e in the median, and by about 0.3 e at most, in perchlorates, where our DFT code's match a calculation with all the electrons."}, "notes": ["A Bader charge is not an oxidation state: in a salt it's usually smaller, and in an alloy it also counts how the atoms share the space.", "Our own script averages the atoms' charges, and gives any maximum of the density on a bond between two like atoms of a non-metal or metalloid to those atoms.", "The remaining notes are on the crystal's structure and ground state.", "The gap in r²SCAN is typically 20 to 30% too narrow, by our tests."], "caution": "The crystal's structure or ground state is in some doubt; see the notes after the results.", "values": {"mean_charges_e": {"Si": 2.88, "C": -2.88}, "mean_basin_volumes_Å3": {"Si": 4.3, "C": 16.4}}, "structure": {"cell": {"a": 3.078, "c": 40.289}, "sites": [["Si", "2a", 0, 0, 0], ["Si", "2a", 0, 0, 0.125], ["Si", "2a", 0, 0, 0.2501], ["Si", "2b", "1/3", "2/3", 0.0625], ["Si", "2b", "1/3", "2/3", 0.3125], ["Si", "2b", "1/3", "2/3", 0.4376], ["Si", "2b", "1/3", "2/3", 0.6876], ["Si", "2b", "1/3", "2/3", 0.8751], ["C", "2a", 0, 0, 0.0469], ["C", "2a", 0, 0, 0.1719], ["C", "2a", 0, 0, 0.297], ["C", "2b", "1/3", "2/3", 0.1095], ["C", "2b", "1/3", "2/3", 0.3594], ["C", "2b", "1/3", "2/3", 0.4844], ["C", "2b", "1/3", "2/3", 0.7346], ["C", "2b", "1/3", "2/3", 0.9221]], "relaxed_in": "r²SCAN", "starting_structure": "a calculated one from the Materials Project"}, "ground_state": {"method": "r²SCAN", "program": "our DFT code", "energy_above_hull_meV_per_atom": 0, "magnetic_order": "none"}, "notes_on_the_results": {"notes": ["The remaining notes are on the crystal's structure and ground state.", "One structure of this formula that might lie lower, SiC (a second form in space group R3m, with 98 atoms in its primitive cell), went uncalculated, so the energy above the hull may be too low."]}, "run_times": {"this_property": ["Our DFT code, r²SCAN single point with Bader charges (32 atoms, 144 k-points): 68 s on 4 vCPUs (AMD EPYC)."]}}